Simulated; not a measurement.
{"formula": "CsTi2Cl7", "space_group": "P2_1/m", "property": "orbital make-up of the electronic states", "method": {"name": "r²SCAN+U+rVV10 (U = 1.4 eV on Ti), with Löwdin's projections of the states", "program": "our DFT code", "known_error": "In our tests on eleven compounds of Cr to Ni, VASP's U, which acts on other orbitals than our DFT code's, gave the d states 1 to 9 points more of the valence edge, in one made the lowest empty state another band's, and moved the d states' centre up by up to 0.4 eV and the anion's p down by up to 0.6 in the five where those were compared, while another choice of orbitals often changes a share by 10 to 60% of itself."}, "notes": ["Our DFT code projects the states on free atoms' orbitals, made orthogonal by Löwdin's method, and our own script averages over energy, so counts and shares are approximate.", "A shell's centre is the mean energy of the middle 80% of its filled states, over all its element's atoms, and its marks are the means around their 10% and 90% points. Its count includes its share of the bonds, so a formally empty shell has one too.", "Energies are from the valence-band top, and states are counted down to −17 eV. A shell may have gaps between its marks, so its centre is a mean and needn't be a level. Weight in a distant band can pull a mark far out, and the centre too.", "The U lowers the filled states of the shell that it acts on and raises the empty ones, so these figures depend on its size.", "The shares of the highest filled and the lowest empty state are means over any states that are degenerate with them. Those within 0.3 eV can differ, since a flatter band nearby can outweigh that state.", "The rest of the states lies in shells that aren't named, such as most elements' outer s, or in no orbital, as between the atoms. Most metals' empty p shells aren't projected on, so their neighbours' counts and shares take in part of that weight.", "The empty d shell of Cs isn't projected on, so the other atoms' shares take in part of that weight.", "These states are calculated without spin–orbit coupling, which would split Cs 5p.", "The remaining notes are on the crystal's structure and ground state.", "In our tests on five chlorides and bromides, the gap in r²SCAN with a U was up to 1.5 eV too narrow.", "r²SCAN+U+rVV10 can choose the wrong magnetic order, or give one to a crystal that really has none.", "A U can give moments to a compound with one d electron that really has none, as it does the metal SrVO₃, and VO₂, whose ions really pair."], "caution": "The crystal's structure or ground state is in some doubt; see the notes after the results.", "values": {"filled_shells": {"Cs 5p": {"electrons_per_atom": 6.0, "centre_eV": -7.19, "lower_mark_eV": -7.3, "upper_mark_eV": -6.8}, "Ti 3d": {"electrons_per_atom": 2.4, "centre_eV": -2.38, "lower_mark_eV": null, "upper_mark_eV": 0.0}, "Cl 3p": {"electrons_per_atom": 5.5, "centre_eV": -2.99, "lower_mark_eV": -4.4, "upper_mark_eV": -1.8}}, "shares_within_0.3_eV_of_the_valence_band_top_percent": {"Ti 3d": 82, "Cl 3p": 17, "the rest": 2}, "shares_within_0.3_eV_of_the_conduction_band_bottom_percent": {"Ti 3d": 86, "Cl 3p": 12, "the rest": 2}, "shares_of_the_highest_filled_state_percent": {"Ti 3d": 87, "Cl 3p": 12, "the rest": 1}, "shares_of_the_lowest_empty_state_percent": {"Ti 3d": 82, "Cl 3p": 15, "the rest": 3}}, "structure": {"cell": {"a": 6.27, "b": 11.711, "c": 7.209, "beta": 90.96}, "sites": [["Cs", "2e", 0.0585, 0.25, 0.3627], ["Ti", "4f", 0.4054, 0.1102, 0.8546], ["Cl", "2e", 0.1062, 0.25, 0.8644], ["Cl", "2e", 0.5621, 0.25, 0.6363], ["Cl", "2e", 0.5544, 0.25, 0.0891], ["Cl", "4f", 0.2503, 0.004, 0.6264], ["Cl", "4f", 0.2647, 0.5006, 0.1132]], "relaxed_in": "r²SCAN+U+rVV10 (U = 1.4 eV on Ti)", "starting_structure": "a calculated one from the Materials Project"}, "ground_state": {"method": "r²SCAN+U+rVV10", "program": "our DFT code", "energy_above_hull_meV_per_atom": 7, "magnetic_order": "antiferromagnetic"}, "notes_on_the_results": {"notes": ["Part of Ti 3d lies far down, among the s bands, which pull its lower mark down to −7.3 eV, so that isn't given as a value.", "The highest energy at which Cs 5p holds most of the states is −7.12 eV, and the next band begins 2.10 eV above that.", "The remaining notes are on the crystal's structure and ground state.", "The crystal lies 7 meV per atom above another structure of this formula, a measured one (COD 1540763) in space group P2/c.", "The electrons with a U may settle in several states, and this is the lowest that a search found in this cell."]}, "run_times": {"this_property": ["Our DFT code, r²SCAN+U+rVV10 single point with density of states (20 atoms, 48 k-points, 360-point k-mesh for the density of states, spin-polarised): 3.3 min on 16 vCPUs (AMD EPYC)."]}}